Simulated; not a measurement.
{"formula": "CsTl2BS3", "space_group": "P2_1/m", "property": "band gap", "method": {"name": "HSE06, without phonons or spin–orbit coupling, but for the values that name the coupling", "program": "dft", "known_error": "In our tests on 56 compounds of Tl, Pb or Bi, HSE06 without spin–orbit coupling missed the measured gap by 0.5 eV on average, and was usually too wide."}, "notes": ["HSE06's band edges were sought on its k-mesh, at points where the ground state's bands lie at or near their edges, and where its own levels pointed to a narrower gap. So a place that symmetry doesn't fix is usually taken from those bands, and is only rough.", "The change that spin–orbit coupling makes to the gap is from HSE06 made self-consistent with it.", "In our tests on 16 gaps under 4 eV, HSE06 with the coupling was 0.2 eV narrower than measured on average, and it can be 1 eV narrower in an ionic crystal.", "Coordinates of k are in the reciprocal axes of the conventional cell."], "structure": {"cell": {"a": 5.681, "b": 9.745, "c": 6.987, "beta": 95.23}, "sites": [["Cs", "2e", 0.2017, 0.25, 0.0453], ["Tl", "4f", 0.2594, 0.5424, 0.6467], ["B", "2e", 0.5966, 0.25, 0.7141], ["S", "2e", 0.3359, 0.25, 0.5389], ["S", "4f", 0.2844, 0.5861, 0.2001]], "relaxed_in": "r²SCAN+rVV10", "starting_structure": "a calculated one, made by putting other elements into a structure from the Materials Project or the Crystallography Open Database and relaxing it with the learned potential PET-OMat"}, "values": {"band_gap_eV": 2.51, "gap_type": "indirect, but nearly direct", "valence_top_at": "zone-boundary point k = (0.5, 0, −0.5)", "conduction_bottom_at": "near k = (0.03, 0, 0.43)", "least_direct_gap_eV": 2.53, "least_direct_gap_at": "zone-boundary point k = (0, 0, 0.5)", "band_gap_with_spin_orbit_eV": 2.29, "least_direct_gap_with_spin_orbit_eV": 2.31}, "ground_state": {"method": "r²SCAN+rVV10", "program": "dft", "energy_above_hull_meV_per_atom": 0, "band_gap_eV": 2.09, "band_gap_with_spin_orbit_eV": 1.87, "magnetic_order": "none"}, "run_times": {"this_property": ["HSE06 single point with band energies (14 atoms, 24 k-points, bands at 8 k-points): 25 s on 16 vCPUs (AMD EPYC).", "HSE06 single point with band energies (14 atoms, 12 k-points, bands at 3 k-points): 18 s on 16 vCPUs (Intel Xeon).", "HSE06+SOC single point with band energies (14 atoms, 12 k-points, bands at 3 k-points): 2.1 min on 16 vCPUs (Intel Xeon).", "Together these used 46 vCPU-minutes."]}}